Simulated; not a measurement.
{"material": "HfO2 with La on 6.25% of the cation sites and Nb on 6.25% of the cation sites, stress-free", "wanted": "its permittivity, stiffness and piezoelectric constants", "series": ["Fluorite oxides with 2 La on cation sites and 2 Nb on cation sites, in a cell of 32 formula units, stress-free: the host changes", "HfO2 with 2 X on cation sites and 2 Nb on cation sites, in a cell of 32 formula units, stress-free: the element X changes", "HfO2 with n La on cation sites and n Nb on cation sites, in a cell of 32 formula units, stress-free: the number n changes", "HfO2 with 2 La on cation sites and 2 X on cation sites, in a cell of 32 formula units, stress-free: the element X changes"], "method": "Plane-wave PAW DFT in our DFT code, at 0 K, in a neutral periodic cell of 32 formula units, Hf28La2Nb2O64, with a smooth cutoff centred at 570 eV (510 in HSE06). Structures were searched with the learned potential PET-MAD, and relaxed on the forces of r²SCAN+rVV10. The cations are in one fixed quasi-random arrangement. The search for the tetragonal phase leans against forms in which Hf and Zr lose their eighth bond, so such a form can lie lower. The cell's edges are relaxed and its angles held, but for the monoclinic one. Values in r²SCAN, PBEsol, LDA and HSE06 are each relaxed again in that functional, on its own lattice. Gaps are between the last filled and the first empty level on four k-points that include Γ, after a search for lower electronic states. Optical permittivities and Born charges are by perturbation theory, on k-points that our DFT code refines. The ions' harmonic response, the stiffness and the Berry phases are by finite differences on the k-point (¼, ¼, ¼), and in HSE06 on those four points.", "definitions": "Permittivities are relative and at fixed strain, stiffnesses are at fixed field, and piezoelectric constants are the proper ones. All are those of one domain, with no part from moving walls, hopping defects or a change of phase. Axes 1, 2 and 3 are x, y and z, which lie along or near each cell's a, b and c. In the polar phase a is the long axis, and c points along the polarisation as counted from the fluorite structure. The tetragonal phase has a cell like the fluorite's, and its fourfold axis is that of its largest shift, which is usually a. d33f is along c, with the plane across it clamped. A mean is a third of the trace. The effective polar frequency is that at which one vibration with all the Born charges' strength would give the ions' part of the permittivity. The shifts are means along axis 3, for a field or a strain along it, and linearity is tested only there. Coordinations are Hoppe's effective ones.", "known_errors": ["Mean errors of r²SCAN+rVV10 against measurements at room temperature, with marks that were set beforehand: monoclinic and polar fluorites' static permittivity, 17% on 4 values (mark 25%); bulk yttria-stabilised zirconia's static permittivity, 21% on 4 values (mark 20%) and 44% on 1 change with doping, which misses; doped tetragonal and cubic films' static permittivity, 41% on 6 values (mark 25%), which misses; yttria-stabilised zirconia's optical permittivity, 9% on 1 value (mark 10%).", "For HfO2 and its alloys alone, the sizes were off by these amounts: static permittivity −31 to +145% (8 values).", "For ZrO2 and its alloys alone, the sizes were off by these amounts: static permittivity −11 to +27% (6 values); optical permittivity +9% (1 value).", "Laboratories differ by up to about half on these permittivities. Stiffnesses, piezoelectric constants, strained films and uncompensated vacancies weren't checked against measurements.", "Against denser k-meshes, in one or two doped cells, the semilocal permittivities, stiffnesses and e33 moved by 0.2% at most, and the shears' e by under 2%, but the one k-point splits tetragonal HfO2's two equal principal values by up to 6%.", "In 16 polar cells VASP, along our DFT code's patterns of shifts, differed on average by 2.9% in the ions' part of ε33, 3.7% in e33 and 0.6% in C33.", "In 3 doped hafnias, the standard deviation between two or three quasi-random arrangements was 0 to 2% in the monoclinic phase's mean static permittivity, 1 to 5% in the polar one's, 18 to 39% in the tetragonal one's and 7 to 43% in e33.", "In 5 doped zirconias, the standard deviation between two or three quasi-random arrangements was 0 to 1% in the monoclinic phase's mean static permittivity, 1 to 10% in the polar one's, 2 to 7% in the tetragonal one's and 3 to 32% in e33."], "doubts": ["Some of these results are doubtful; see the notes after them."], "phases": {"polar orthorhombic (Pca2₁)": {"mean_static_permittivity": {"r²SCAN+rVV10": 23.4, "r²SCAN": 24.3, "PBEsol": 24.8, "LDA": 23.3, "HSE06": 23.5}, "static_permittivity_11_22_33": {"r²SCAN+rVV10": [20.6, 25.6, 24.0], "r²SCAN": [21.1, 26.9, 25.0], "PBEsol": [21.9, 27.7, 25.0], "LDA": [20.8, 26.0, 23.3], "HSE06": [20.2, 25.9, 24.5]}, "mean_optical_permittivity": {"r²SCAN+rVV10": 4.84, "r²SCAN": 4.81, "PBEsol": 5.27, "LDA": 5.29, "HSE06": 4.5}, "e33_C_per_m2": {"r²SCAN+rVV10": -1.62, "r²SCAN": -1.51, "PBEsol": -1.53, "LDA": -1.67, "HSE06": -1.5}, "e31_C_per_m2": {"r²SCAN+rVV10": -1.93, "r²SCAN": -2.32, "PBEsol": -1.85, "LDA": -1.48, "HSE06": -2.4}, "e32_C_per_m2": {"r²SCAN+rVV10": -1.53, "r²SCAN": -1.57, "PBEsol": -1.46, "LDA": -1.37, "HSE06": -1.54}, "e15_C_per_m2": {"r²SCAN+rVV10": -0.28, "r²SCAN": -0.36, "PBEsol": -0.26, "LDA": -0.18, "HSE06": -0.38}, "e24_C_per_m2": {"r²SCAN+rVV10": 0.69, "r²SCAN": 0.67, "PBEsol": 0.73, "LDA": 0.77, "HSE06": 0.57}, "d33_pm_per_V": {"r²SCAN+rVV10": -2.7, "r²SCAN": -2.1, "PBEsol": -2.6, "LDA": -3.3, "HSE06": -2.0}, "d31_pm_per_V": {"r²SCAN+rVV10": -3.8, "r²SCAN": -5.8, "PBEsol": -3.8, "LDA": -2.1, "HSE06": -6.5}, "d32_pm_per_V": {"r²SCAN+rVV10": -1.5, "r²SCAN": -1.3, "PBEsol": -1.5, "LDA": -1.4, "HSE06": -1.1}, "d15_pm_per_V": {"r²SCAN+rVV10": -3.1, "r²SCAN": -4.3, "PBEsol": -3.1, "LDA": -1.9, "HSE06": -4.7}, "d24_pm_per_V": {"r²SCAN+rVV10": 7.6, "r²SCAN": 7.6, "PBEsol": 8.7, "LDA": 8.6, "HSE06": 6.3}, "d33f_pm_per_V": {"r²SCAN+rVV10": -4.39, "r²SCAN": -4.03, "PBEsol": -4.27, "LDA": -4.53, "HSE06": -3.93}, "C11_C22_C33_GPa": {"r²SCAN+rVV10": [365, 397, 376], "r²SCAN": [332, 392, 380], "PBEsol": [351, 381, 363], "LDA": [393, 402, 375], "HSE06": [321, 398, 387]}, "C23_C13_C12_GPa": {"r²SCAN+rVV10": [133, 110, 146], "r²SCAN": [130, 99, 131], "PBEsol": [131, 110, 143], "LDA": [141, 128, 164], "HSE06": [130, 93, 126]}, "C44_C55_C66_GPa": {"r²SCAN+rVV10": [92, 88, 128], "r²SCAN": [89, 81, 121], "PBEsol": [85, 82, 120], "LDA": [90, 92, 131], "HSE06": [91, 78, 120]}, "Hill_bulk_and_shear_moduli_GPa": {"r²SCAN+rVV10": [212, 110], "r²SCAN": [202, 106], "PBEsol": [206, 103], "LDA": [226, 110], "HSE06": [199, 106]}, "gap_eV": {"r²SCAN+rVV10": 3.48, "r²SCAN": 3.49, "PBEsol": 3.07, "LDA": 3.09, "HSE06": 4.71}, "lattice_constants_A": {"r²SCAN+rVV10": [5.257, 5.058, 5.08], "r²SCAN": [5.276, 5.07, 5.097], "PBEsol": [5.252, 5.056, 5.077], "LDA": [5.203, 5.017, 5.033], "HSE06": [5.274, 5.071, 5.097]}, "what_explains_them_in_r²SCAN+rVV10": {"volume_per_cation_site_A3": 33.77, "density_g_per_cm3": 9.965, "by_element": {"La": {"coordination": 6.8, "bond_A": 2.366, "bader_charge_e": 2.15, "mean_born_charge_e": 4.34, "shift_against_O_pm_per_MV_per_cm": 1.02, "shift_against_O_pm_per_percent_of_strain": -2.35}, "Hf": {"coordination": 6.7, "bond_A": 2.133, "bader_charge_e": 2.73, "mean_born_charge_e": 5.24, "shift_against_O_pm_per_MV_per_cm": 0.77, "shift_against_O_pm_per_percent_of_strain": -1.11}, "Nb": {"coordination": 6.4, "bond_A": 2.042, "bader_charge_e": 2.87, "mean_born_charge_e": 6.17, "shift_against_O_pm_per_MV_per_cm": 0.82, "shift_against_O_pm_per_percent_of_strain": -1.16}, "O": {"coordination": 3.3, "bond_A": 2.13, "bader_charge_e": -1.35, "mean_born_charge_e": -2.62}}, "largest_shear_stress_that_the_held_shape_leaves_GPa": 0.9, "anions'_mean_polar_shift_A": 0.282, "effective_polar_frequency_per_cm": 294, "ions'_part_of_the_permittivity_33": {"linear": 19.2, "between fields of ±1 MV/cm": 19.2}, "with_the_ions_clamped": {"e33_C_per_m2": 0.63, "C33_GPa": 441}, "ions'_part_of_e33_C_per_m2": {"linear": -2.25, "between strains of ±0.5%": -2.25}}}, "tetragonal (P4₂/nmc)": {"mean_static_permittivity": {"r²SCAN+rVV10": 36.9, "r²SCAN": 42.4, "PBEsol": 38.6, "LDA": 50.8, "HSE06": 38.3}, "static_permittivity's_principal_values": {"r²SCAN+rVV10": [21.5, 42.7, 46.6], "r²SCAN": [21.0, 45.4, 61.0], "PBEsol": [23.0, 44.1, 48.7], "LDA": [22.8, 58.5, 71.1], "HSE06": [21.1, 40.6, 53.3]}, "mean_optical_permittivity": {"r²SCAN+rVV10": 4.82, "r²SCAN": 4.79, "PBEsol": 5.24, "LDA": 5.3, "HSE06": 4.49}, "Hill_bulk_and_shear_moduli_GPa": {"r²SCAN+rVV10": [201, 53]}, "gap_eV": {"r²SCAN+rVV10": 3.71, "r²SCAN": 3.73, "PBEsol": 3.32, "LDA": 3.2, "HSE06": 4.97}, "lattice_constants_A": {"r²SCAN+rVV10": [5.196, 5.108, 5.091], "r²SCAN": [5.227, 5.12, 5.101], "PBEsol": [5.186, 5.105, 5.088], "LDA": [5.124, 5.059, 5.034], "HSE06": [5.217, 5.119, 5.1]}, "share_of_Hf_and_Zr_with_eight_bonds_of_those_that_vacancies_allow": {"r²SCAN+rVV10": 0.61, "r²SCAN": 0.54, "PBEsol": 0.54, "LDA": 1.0, "HSE06": 0.54}, "what_explains_them_in_r²SCAN+rVV10": {"volume_per_cation_site_A3": 33.78, "density_g_per_cm3": 9.962, "by_element": {"La": {"coordination": 7.7, "bond_A": 2.411, "bader_charge_e": 2.15, "mean_born_charge_e": 4.27, "shift_against_O_pm_per_MV_per_cm": 1.82}, "Hf": {"coordination": 6.6, "bond_A": 2.137, "bader_charge_e": 2.74, "mean_born_charge_e": 5.28, "shift_against_O_pm_per_MV_per_cm": 2.06}, "Nb": {"coordination": 4.5, "bond_A": 1.92, "bader_charge_e": 2.83, "mean_born_charge_e": 5.93, "shift_against_O_pm_per_MV_per_cm": 1.06}, "O": {"coordination": 3.2, "bond_A": 2.129, "bader_charge_e": -1.35, "mean_born_charge_e": -2.63}}, "largest_shear_stress_that_the_held_shape_leaves_GPa": 0.5, "anions'_mean_tetragonal_shift_along_a_b_c_A": [0.27, 0.1, 0.05], "effective_polar_frequency_per_cm": 222, "ions'_part_of_the_permittivity_33": {"linear": 39.8, "between fields of ±1 MV/cm": 46.7}}}, "monoclinic (P2₁/c)": {"mean_static_permittivity": {"r²SCAN+rVV10": 19.3, "r²SCAN": 20.0, "PBEsol": 20.3, "LDA": 19.2, "HSE06": 19.3}, "static_permittivity's_principal_values": {"r²SCAN+rVV10": [15.5, 20.4, 22.1], "r²SCAN": [16.1, 20.8, 23.0], "PBEsol": [16.3, 21.2, 23.4], "LDA": [15.4, 20.1, 22.1], "HSE06": [15.7, 20.0, 22.3]}, "mean_optical_permittivity": {"r²SCAN+rVV10": 4.71, "r²SCAN": 4.66, "PBEsol": 5.09, "LDA": 5.12, "HSE06": 4.35}, "Hill_bulk_and_shear_moduli_GPa": {"r²SCAN+rVV10": [160, 91]}, "gap_eV": {"r²SCAN+rVV10": 3.43, "r²SCAN": 3.41, "PBEsol": 3.0, "LDA": 3.03, "HSE06": 4.61}, "lattice_constants_A": {"r²SCAN+rVV10": [5.278, 5.124, 5.219], "r²SCAN": [5.333, 5.15, 5.209], "PBEsol": [5.298, 5.131, 5.207], "LDA": [5.23, 5.082, 5.175], "HSE06": [5.343, 5.161, 5.196]}, "what_explains_them_in_r²SCAN+rVV10": {"angles_deg": [90.0, 90.0, 98.8], "volume_per_cation_site_A3": 34.86, "density_g_per_cm3": 9.653, "by_element": {"La": {"coordination": 6.7, "bond_A": 2.348, "bader_charge_e": 2.14, "mean_born_charge_e": 4.33, "shift_against_O_pm_per_MV_per_cm": 0.58}, "Hf": {"coordination": 6.7, "bond_A": 2.129, "bader_charge_e": 2.72, "mean_born_charge_e": 5.18, "shift_against_O_pm_per_MV_per_cm": 0.56}, "Nb": {"coordination": 6.4, "bond_A": 2.043, "bader_charge_e": 2.87, "mean_born_charge_e": 6.19, "shift_against_O_pm_per_MV_per_cm": 0.71}, "O": {"coordination": 3.3, "bond_A": 2.129, "bader_charge_e": -1.35, "mean_born_charge_e": -2.59}}, "largest_shear_stress_that_the_held_shape_leaves_GPa": 1.1, "effective_polar_frequency_per_cm": 327, "ions'_part_of_the_permittivity_33": {"linear": 15.6, "between fields of ±1 MV/cm": 15.6}}}}, "changes": {"from": "HfO2, stress-free", "the polar phase's mean static permittivity": {"r²SCAN+rVV10": 2.5, "r²SCAN": 2.7, "PBEsol": 2.5, "LDA": 2.2, "HSE06": 2.7, "methods_agree_on_the_sign": "yes"}, "the polar phase's e33, in C/m²": {"r²SCAN+rVV10": -0.22, "r²SCAN": -0.24, "PBEsol": -0.19, "LDA": -0.2, "HSE06": -0.2, "methods_agree_on_the_sign": "yes"}, "the polar phase's d33 with its plane clamped, in pm/V": {"r²SCAN+rVV10": -0.97, "r²SCAN": -0.93, "PBEsol": -0.85, "LDA": -0.89, "HSE06": -0.82, "methods_agree_on_the_sign": "yes"}, "the tetragonal phase's mean static permittivity": {"r²SCAN+rVV10": -42.7, "r²SCAN": -79.7, "PBEsol": -46.8, "LDA": -5.4, "HSE06": -43.0, "methods_agree_on_the_sign": "yes"}, "the monoclinic phase's mean static permittivity": {"r²SCAN+rVV10": 2.0, "r²SCAN": 2.4, "PBEsol": 2.1, "LDA": 1.7, "HSE06": 2.3, "methods_agree_on_the_sign": "yes"}}, "r²SCAN+rVV10_structure_of_the_polar_phase": {"cell_A": [[10.514, 0.0, 0.0], [0.0, 10.117, 0.0], [0.0, 0.0, 10.16]], "fractional_positions": {"La": "0.9931 0.9988 0.9977; 0.4928 0.5006 0.4994", "Hf": "0.9832 0.9914 0.4992; 0.0145 0.7545 0.7466; 0.0144 0.7564 0.2504; 0.9850 0.4904 0.0005; 0.9827 0.4914 0.5004; 0.0175 0.2599 0.7447; 0.0177 0.2616 0.2549; 0.7641 0.9907 0.7502; 0.7655 0.9893 0.2508; 0.7361 0.7594 0.0032; 0.7345 0.7639 0.5030; 0.7664 0.4907 0.2468; 0.7292 0.2592 0.0013; 0.7360 0.2526 0.4968; 0.4818 0.9908 0.9999; 0.4846 0.9912 0.5034; 0.5129 0.7618 0.7535; 0.5169 0.7617 0.2468; 0.4839 0.4924 0.0001; 0.5141 0.2561 0.7504; 0.2647 0.9888 0.7493; 0.2643 0.9896 0.2496; 0.2339 0.7522 0.9965; 0.2297 0.7602 0.4984; 0.2649 0.4883 0.7510; 0.2652 0.4921 0.2489; 0.2347 0.2612 0.0023; 0.2350 0.2576 0.5006", "Nb": "0.7666 0.4902 0.7531; 0.5139 0.2548 0.2503", "O": "0.8605 0.8443 0.8659; 0.8810 0.8557 0.6232; 0.8675 0.8563 0.3762; 0.8712 0.8433 0.1320; 0.9306 0.5808 0.8125; 0.8093 0.5863 0.5784; 0.9293 0.5898 0.3215; 0.8147 0.5859 0.0674; 0.8587 0.3580 0.8723; 0.8863 0.3563 0.6241; 0.8645 0.3574 0.3757; 0.8840 0.3566 0.1249; 0.9231 0.0970 0.7964; 0.8127 0.0862 0.5617; 0.9315 0.0922 0.3190; 0.8020 0.0971 0.0793; 0.6164 0.8874 0.8773; 0.6310 0.9095 0.6262; 0.6170 0.8929 0.3763; 0.6309 0.8974 0.1248; 0.6862 0.6448 0.8185; 0.5721 0.6861 0.5807; 0.6765 0.6505 0.3308; 0.5688 0.6609 0.0681; 0.6157 0.3963 0.8724; 0.6510 0.3830 0.6351; 0.6196 0.3764 0.3595; 0.6301 0.3939 0.1225; 0.6749 0.1534 0.8296; 0.5628 0.1650 0.5675; 0.6752 0.1541 0.3184; 0.5565 0.1646 0.0773; 0.3667 0.8558 0.8769; 0.3827 0.8577 0.6279; 0.3661 0.8599 0.3759; 0.3871 0.8559 0.1239; 0.4341 0.5907 0.8184; 0.3031 0.5991 0.5808; 0.4251 0.5970 0.2970; 0.3142 0.5839 0.0619; 0.3683 0.3562 0.8779; 0.3731 0.3439 0.6318; 0.3655 0.3448 0.3646; 0.3870 0.3524 0.1266; 0.4303 0.0891 0.8200; 0.3155 0.0864 0.5665; 0.4373 0.0956 0.3149; 0.3125 0.0869 0.0687; 0.1268 0.8795 0.8626; 0.1303 0.8947 0.6213; 0.1131 0.8952 0.3731; 0.1453 0.8785 0.1322; 0.1749 0.6480 0.8237; 0.0578 0.6631 0.5662; 0.1791 0.6570 0.3232; 0.0607 0.6611 0.0671; 0.1145 0.3885 0.8763; 0.1316 0.3964 0.6249; 0.1175 0.3948 0.3780; 0.1339 0.4066 0.1253; 0.1763 0.1515 0.8288; 0.0677 0.1611 0.5683; 0.1832 0.1564 0.3229; 0.0743 0.1815 0.0835"}}, "notes_on_the_results": {"doubts": ["In r²SCAN+rVV10, r²SCAN, PBEsol and HSE06 the tetragonal cell has distorted with the cell's own period, and only 54 to 61% of the Hf and Zr that could have eight bonds keep them. That can halve its permittivity. The other methods are in a less distorted form."]}, "run_times": ["one phase's search with PET-MAD, and its r²SCAN+rVV10 relaxations in our DFT code, 6 runs (96 atoms): 222 to 1,379 s each on 8 vCPUs (AMD EPYC).", "r²SCAN+rVV10 relaxations and responses to fields and strains, for 3 phases, in our DFT code (96 atoms): 4,824 s on 16 vCPUs (AMD EPYC).", "the phases relaxed again in r²SCAN, in our DFT code, with steps from PET-MAD (96 atoms): 305 s on 8 vCPUs (AMD EPYC).", "r²SCAN relaxations and responses to fields and strains, for 3 phases, in our DFT code (96 atoms): 2,261 s on 16 vCPUs (AMD EPYC).", "the phases relaxed again in PBEsol, in our DFT code, with steps from PET-MAD (96 atoms): 211 s on 8 vCPUs (AMD EPYC).", "PBEsol relaxations and responses to fields and strains, for 3 phases, in our DFT code (96 atoms): 1,906 s on 16 vCPUs (Intel Xeon).", "the phases relaxed again in LDA, in our DFT code, with steps from PET-MAD (96 atoms): 322 s on 8 vCPUs (AMD EPYC).", "LDA relaxations and responses to fields and strains, for 3 phases, in our DFT code (96 atoms): 1,518 s on 16 vCPUs (AMD EPYC).", "HSE06 relaxations and responses to fields and strains, for 3 phases, in our DFT code (96 atoms): 609 s on one H100."]}